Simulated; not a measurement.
{"formula": "RbNa2SbCl6", "space_group": "R3", "property": "relaxed structure and formation energy", "method": {"name": "r²SCAN+rVV10", "program": "dft"}, "notes": ["A learned potential took the relaxation's first steps, and DFT finished it. No distortion of lower symmetry was looked for, except any that an order of spins or orbitals brings, so the crystal may be unstable against one.", "The values with spin–orbit coupling rest on a further run, with no atom moved. All the others leave it out.", "The hull is built from a list of measured and predicted phases of these elements, in the same method. Most of those were relaxed by a learned potential and then loosely by DFT, which in a few left the potential's cell as it was.", "A label such as Na1 counts that element's sites, in the structure's order.", "The formation energy is relative to bcc Rb, bcc Na, rhombohedral Sb and Cl₂ molecules.", "Our list of phases has no other structure of this formula, so none was compared.", "The gap of a halide in r²SCAN+rVV10 is typically 25 to 35% too narrow, by our tests.", "With spin–orbit coupling a gap in r²SCAN+rVV10 is usually too narrow, so it needn't be nearer the real one than the gap without."], "values": {"formation_energy_eV_per_atom": -1.74, "energy_above_hull_meV_per_atom": 42, "cohesive_energy_eV_per_atom": 3.12, "band_gap_eV": 3.88, "gap_is_direct": false, "least_direct_gap_eV": 3.95, "density_g_per_cm3": 2.74, "volume_Å3_per_atom": 28.18, "magnetic_order": "none", "formation_energy_with_spin_orbit_eV_per_atom": -1.735, "band_gap_with_spin_orbit_eV": 3.69, "least_direct_gap_with_spin_orbit_eV": 3.73, "dimensions_of_bonding": 3, "is_polar": true, "nearest_neighbours_Å": {"Sb–Cl": 2.6, "Na–Cl": 2.7, "Rb–Cl": 3.17}, "neighbours": {"Rb": "6 Cl (3 at 3.17 and 3 at 3.37 Å) [RbCl₆ octahedron, angles 74 to 112°]", "Na1": "6 Cl (3 at 2.76 and 3 at 2.77 Å) [NaCl₆ octahedron, angles 78 to 97°]", "Na2": "6 Cl (3 at 2.70 and 3 at 2.88 Å) [NaCl₆ octahedron, angles 73 to 100°]", "Sb": "6 Cl (3 at 2.60 and 3 at 2.77 Å) [SbCl₆ octahedron, angles 81 to 99°]", "Cl1": "2 Na at 2.70 and 2.77 Å, 1 Sb at 2.77 Å and 1 Rb at 3.37 Å", "Cl2": "1 Sb at 2.60 Å, 2 Na at 2.76 and 2.88 Å and 1 Rb at 3.17 Å"}, "shortest_distances_of_other_pairs_Å": {"Na–Sb": 3.76, "Rb–Na": 3.9}, "lowest_mixture_of_other_formulas": [{"formula": "NaCl", "space_group": "Fm-3m", "share_of_atoms": 0.4, "formation_energy_eV_per_atom": -2.147, "structure_is_from": "the Materials Project"}, {"formula": "RbSb2Cl7", "space_group": "P-1", "share_of_atoms": 0.333, "formation_energy_eV_per_atom": -1.367, "structure_is_by_analogy": true}, {"formula": "Rb2SbCl5", "space_group": "P2_1/c", "share_of_atoms": 0.267, "formation_energy_eV_per_atom": -1.751, "structure_is_by_analogy": true}], "energy_above_that_mixture_meV_per_atom": 42}, "structure": {"cell": {"a": 7.173, "c": 18.976}, "sites": [["Rb", "3a", 0, 0, 0], ["Na", "3a", 0, 0, 0.2056], ["Na", "3a", 0, 0, 0.7286], ["Sb", "3a", 0, 0, 0.5305], ["Cl", "9b", -0.0032, 0.325, 0.1278], ["Cl", "9b", 0.1028, 0.7429, 0.2855]], "relaxed_in": "r²SCAN+rVV10", "before_relaxation": {"source": "a calculated one from the Alexandria database", "space_group": "R3", "cell": {"a": 7.325, "c": 19.727}, "sites": [["Rb", "3a", 0, 0, 0], ["Na", "3a", 0, 0, 0.2007], ["Na", "3a", 0, 0, 0.7239], ["Sb", "3a", 0, 0, 0.5245], ["Cl", "9b", 0.0067, 0.3338, 0.122], ["Cl", "9b", 0.0955, 0.7298, 0.2766]]}}, "notes_on_the_results": {"notes": ["Through its 6 Cl, Na1 shares edges with 3 Sb, and corners with 6 Na (Na–Cl–Na 130 to 154°). Through its 6 Cl, Na2 shares a face with 1 Sb, and corners with 6 Na (Na–Cl–Na 130 to 154°) and 3 Sb. Through its 6 Cl, Sb shares a face with 1 Na, edges with 3 Na, and corners with 3 Na. That count leaves out Rb.", "No moments survive from a start with parallel spins.", "The band gap is indirect, from a point near k = (0.33, 0, 0) to the zone-boundary point k = (0, 0, 1.5). The least direct gap lies at the zone-boundary point k = (0, 0, 1.5). Here k is in the reciprocal axes of the conventional cell."], "on_the_method": {"known_error": "On compounds with a large volume per atom in our tests, it missed measured formation enthalpies by 0.06 eV per atom and volumes by 1.7% on average. Its competing phases and elements may have used any of our builds. Put on one zero, their energies agreed within 0.13 meV per atom in nine of ten, but about one magnetic run in fifty ended in another state."}}, "run_times": {"relaxation_and_ground_state": ["The learned potential PET-MAD, first guess at the structure, which DFT may not use (10 atoms): 9 s on 4 vCPUs (AMD EPYC).", "r²SCAN+rVV10 single point, 3 runs (10 atoms): from 11 s (3×3×3 k-mesh) to 30 s (50 k-points, spin-polarised) on 4 vCPUs (Intel Xeon), summing to 64 s.", "r²SCAN+rVV10 relaxation (10 atoms, 50 k-points, 7 steps): 11 s on 16 vCPUs (Intel Xeon).", "r²SCAN+rVV10 single point with band energies, 2 runs (10 atoms, 50 k-points): 21 s (bands at 18 k-points) and 26 s (bands at 41 k-points) on 4 vCPUs (Intel Xeon).", "r²SCAN+rVV10+SOC single point with band energies, 2 runs (10 atoms, 3×3×3 k-mesh): 11 s (with a search for the band edges over many further k-points) and 15 s (bands at 10 k-points) on 16 vCPUs (Intel Xeon).", "Together these used 18 vCPU-minutes."]}}